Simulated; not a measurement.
{"formula": "Nb2CAs", "space_group": "P6_3/mmc", "property": "relaxed structure and ground state", "method": {"name": "HSEsol", "program": "dft", "in_general": "The crystal is relaxed with density functional theory in a plane-wave PAW code, using HSEsol, a hybrid of PBEsol with a quarter of exact exchange at short range, with spin. DFT starts from a learned potential's guess (PET-MAD or PET-OMat) where that lies near the starting structure, and from the starting structure too where the guess goes far. A few collinear magnetic orders are tried wherever a moment survives, and the relaxation keeps the starting symmetry unless such an order lowers it. All this is at 0 K, for perfectly ordered crystals, without zero-point energy, spin–orbit coupling, a Hubbard U or long-range dispersion forces. Here r²SCAN relaxes each crystal first and searches its magnetic orders. HSEsol then relaxes it again on a coarser k-mesh, and its energy is corrected to the usual mesh by the change that r²SCAN shows between the two. In HSE06, where we tested it, that leaves an error of about 2 meV per atom in an insulator, and up to 20 in a metal. Where both functionals give a crystal no moments and a gap of over 0.15 eV, and r²SCAN shows that the coarser mesh displaces its structure, that is corrected in the same way.", "caveats": ["HSEsol keeps HSE06's screening length, which HSE06's authors chose partly by its agreement with 13 solids' measured band gaps."]}, "notes": ["HSEsol began from r²SCAN's result, and ran on a coarser k-mesh. Its energy is corrected to the usual mesh by the change that r²SCAN shows between the two, which in a metal leaves it uncertain by 5 to 20 meV per atom."], "values": {"volume_Å3_per_atom": 13.86, "density_g_per_cm3": 8.17, "formation_energy_eV_per_atom": -0.852, "band_gap_eV": 0.0, "magnetic_order": "none"}, "structure": {"cell": {"a": 3.294, "c": 11.795}, "sites": [["Nb", "4f", "1/3", "2/3", 0.5944], ["C", "2a", 0, 0, 0], ["As", "2c", "1/3", "2/3", 0.25]], "relaxed_in": "HSEsol", "starting_structure": "a calculated one from the Materials Project", "before_relaxation": {"space_group": "P6_3/mmc", "cell": {"a": 3.357, "c": 11.932}, "sites": [["Nb", "4f", "1/3", "2/3", 0.5947], ["C", "2a", 0, 0, 0], ["As", "2c", "1/3", "2/3", 0.25]]}}, "notes_on_the_results": {"notes": ["Relaxed Nb₂CAs: space group P6_3/mmc, 8 atoms in the primitive cell, 13.86 Å³ per atom, 8.17 g/cm³", "Neighbours: Nb has 3 C at 2.20 Å, 3 As at 2.64 Å and 9 Nb (3 at 2.93 and 6 at 3.29 Å) [NbC₃As₃ octahedron, angles 77 to 97°]. C has 6 Nb at 2.20 Å. As has 6 Nb at 2.64 Å.", "Formation energy: −0.852 eV per atom, from bcc Nb (space group Im-3m), graphite (space group P6_3/mmc) and black As (space group Cmce; HSEsol puts this form 19 meV per atom lower than grey As).", "Magnetism: no moments. No lower state with moments came from a search in r²SCAN, or from a start with high spins in HSEsol.", "r²SCAN had relaxed the crystal to 14.37 Å³ per atom.", "Band gap (HSEsol): none, so it is a metal."]}, "run_times": {"this_calculation": ["r²SCAN single point, 7 runs (8 atoms): from 3 s (192 k-points) to 15 s (98 k-points, spin-polarised) on 4 vCPUs, summing to 64 s.", "r²SCAN relaxation (8 atoms, 484 k-points, 5 steps): 46 s on 4 vCPUs (Intel Xeon).", "HSEsol single point, 3 runs (8 atoms, 192 k-points): from 17 s to 1.8 min (spin-polarised) on 16 vCPUs, summing to 3.2 min.", "HSEsol relaxation (8 atoms, 192 k-points, 5 steps): 2.2 min on 16 vCPUs (Intel Xeon).", "Together these used 95 vCPU-minutes."]}}